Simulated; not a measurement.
{"material": "amorphous Al₀.₈Ta₀.₂O₁.₇ on monolayer WS₂", "family": "amorphous insulators on monolayer channels", "design": {"channel": "WS2", "host": "Al", "guest": "Ta", "share": 0.2, "nitrogen": 0}, "what": "one periodic stack of amorphous Al₀.₈Ta₀.₂O₁.₇ and monolayer WS₂, with two interfaces", "formula": "Al37Ta9W12H8O82S24", "method": "A stack is periodic, with one perfect trigonal prismatic sheet of 12 formula units between the two faces of a film of the insulator. The film was melted and quenched alone by the learned potential PET-MAD, with every mass set to 25 u, and four hydrogens on each face, which extra anions balance (two H₂O in an oxide). Restraints kept it within 21 Å, the anions apart, and each hydrogen on an anion near its face. That potential, with D3's dispersion, laid the sheet on the film and set the stack's height. Then r²SCAN+rVV10 relaxed its atoms for up to about eight steps at Γ, and r²SCAN at one other k-point lined up the sheet and the film's middle by the potentials at their atoms. The insulator's edges are medians over 6 cells of the glass alone, which PET-MAD quenched and r²SCAN relaxed. They are from PBE0 with 1/ε∞ of exact exchange, in one snapshot of PET-MAD's zero-point and 300 K vibrations. The sheet is cut from the 2H crystal, as r²SCAN+rVV10 relaxes that. Its edges are the free sheet's in HSE06, each moved as spin–orbit coupling moves r²SCAN's. The code is our DFT code, but for the crystal, the spin–orbit shifts and the glass's ε∞, which are VASP's.", "check_against_measurements": {"summary": "This method failed its check, against 20 barriers for holes by photoemission on MoS₂ and WS₂ of one or more layers. A change of insulator was 1.31 eV off (root mean square), where 0.5 was allowed and predicting no change gives 1.28. The values were 1.0 eV off, and the worst, one each of TiO₂ and ZnO, 2.5 eV. Three changes of channel on silica were 0.95 eV off, against 0.57. Six conduction edges by internal photoemission were from 0.4 eV too low to 1.4 eV too high. These figures are from before hydrogen was tethered to the anions in the melt. The channel's gap, which the barrier for electrons subtracts, is unchecked, as are the density, the permittivity and the bonds.", "properties": {}}, "caveats": ["The barriers rest on the dipoles of the film's faces, which the potential and the assumed amount of hydrogen set, and the standard errors leave that out. The potential feels no long-range field, and nothing keeps a film unpolarised. So a stack's barriers are for the film's middle, between faces whose own can differ by 2 eV. An insulator that is grown on a sheet may meet it quite differently, and its screening of the sheet's gap isn't included.", "A stack has a gap if r²SCAN gives it over 0.3 eV at its one k-point. The others are averaged in, and the mean is unsound if they are the majority.", "By our own rule, a cell is partly crystallised if its cations' strongest Bragg peak is over half a perfect crystal's. Glassy ones have 0.15 to 0.4 of it, and some lie between.", "The hybrid's gaps of these glasses can miss those of real films by about 2 eV either way. Silica's is 9.9 eV against a measured 8.9 (Afanas'ev and Stesmans, 2000).", "The quick quench leaves defects in some films, such as molecules of water, or silicon with under four anions."], "against_photoemission": "This very pair wasn't compared. In the check's Al₂O₃ on monolayer WS₂, the barrier for holes is 0.32 eV above one group's measured value. This design may miss by another amount.", "this_stack": {"electron_barrier_ev": 2.033, "hole_barrier_ev": 2.98, "r2scan_gap_at_one_k_point_ev": 2.482}, "mean_of_all_stacks": {"electron_barrier_ev": 1.822, "hole_barrier_ev": 3.184, "percent_with_a_gap": 100.0}, "partly_crystallised": false, "strongest_bragg_peak_of_the_cations": 0.177, "closest_pair_across_without_hydrogen": {"atoms": "S–O", "angstrom": 2.99}, "hydrogens_on_no_anion": 0, "oxygens_with_two_or_more_hydrogens": 0, "quench_ps": 14.7, "structure_from_learned_potential": {"lattice_angstrom": [[10.97, 0.0, 0.0], [-5.485, 9.5, 0.0], [0.0, 0.0, 26.316]], "sites_fractional": [["W", 0.1745, 0.6771, 0.0524], ["S", 0.8402, 0.3433, 0.9938], ["S", 0.8405, 0.3452, 0.1125], ["W", 0.3408, 0.0106, 0.0534], ["S", 0.0073, 0.6783, 0.993], ["S", 0.0081, 0.677, 0.111], ["W", 0.1733, 0.1778, 0.0543], ["S", 0.8405, 0.8442, 0.9941], ["S", 0.8411, 0.8442, 0.1127], ["W", 0.3399, 0.5118, 0.0543], ["S", 0.0079, 0.177, 0.9944], ["S", 0.0063, 0.1775, 0.1131], ["W", 0.5072, 0.844, 0.0532], ["S", 0.1743, 0.5097, 0.9938], ["S", 0.1724, 0.5116, 0.113], ["W", 0.5075, 0.3442, 0.0541], ["S", 0.1738, 0.0118, 0.9948], ["S", 0.1734, 0.0097, 0.1127], ["W", 0.6737, 0.6774, 0.0536], ["S", 0.3408, 0.3458, 0.996], ["S", 0.3405, 0.3446, 0.1137], ["W", 0.8404, 0.0107, 0.0534], ["S", 0.5068, 0.6768, 0.9943], ["S", 0.5076, 0.6786, 0.1131], ["W", 0.6737, 0.1773, 0.0534], ["S", 0.3414, 0.8453, 0.9936], ["S", 0.3397, 0.8434, 0.1123], ["W", 0.8404, 0.5103, 0.0527], ["S", 0.5066, 0.1781, 0.9944], ["S", 0.507, 0.1772, 0.1129], ["W", 0.0067, 0.8438, 0.0531], ["S", 0.6726, 0.51, 0.9942], ["S", 0.6754, 0.5114, 0.1127], ["W", 0.0072, 0.3442, 0.0535], ["S", 0.6742, 0.0108, 0.9939], ["S", 0.6739, 0.0108, 0.1126], ["Al", 0.4789, 0.5926, 0.5777], ["O", 0.6465, 0.4318, 0.507], ["Ta", 0.1468, 0.7705, 0.7191], ["Al", 0.9202, 0.464, 0.6591], ["Al", 0.8614, 0.9865, 0.8239], ["O", 0.8485, 0.4061, 0.7203], ["O", 0.0809, 0.8943, 0.7283], ["O", 0.8284, 0.2883, 0.4251], ["O", 0.2963, 0.6507, 0.3228], ["O", 0.2741, 0.6615, 0.7224], ["O", 0.8273, 0.5513, 0.3417], ["O", 0.1661, 0.724, 0.7928], ["Al", 0.3887, 0.2192, 0.7818], ["O", 0.5666, 0.6503, 0.3306], ["O", 0.3542, 0.8554, 0.492], ["O", 0.0747, 0.3944, 0.7755], ["O", 0.8947, 0.1483, 0.7954], ["O", 0.0304, 0.4053, 0.6258], ["Al", 0.4243, 0.4913, 0.7889], ["O", 0.1743, 0.5656, 0.4807], ["O", 0.8679, 0.7644, 0.2967], ["Al", 0.2993, 0.8105, 0.3339], ["O", 0.8003, 0.8886, 0.7635], ["O", 0.6237, 0.7766, 0.586], ["O", 0.6251, 0.0855, 0.4938], ["O", 0.0308, 0.0952, 0.322], ["Al", 0.8962, 0.9411, 0.4483], ["O", 0.8819, 0.8646, 0.57], ["O", 0.2968, 0.1987, 0.8975], ["Ta", 0.1104, 0.0694, 0.5628], ["Al", 0.9689, 0.7859, 0.5216], ["Al", 0.7008, 0.0581, 0.6618], ["Al", 0.2097, 0.5326, 0.6013], ["O", 0.007, 0.514, 0.295], ["O", 0.4675, 0.1475, 0.3925], ["Ta", 0.7044, 0.4189, 0.7683], ["O", 0.1618, 0.3364, 0.4425], ["O", 0.2842, 0.8962, 0.6767], ["O", 0.1578, 0.8096, 0.3039], ["O", 0.9279, 0.1059, 0.4177], ["O", 0.7494, 0.1305, 0.5972], ["O", 0.2572, 0.4032, 0.3397], ["Ta", 0.7375, 0.673, 0.3556], ["O", 0.7578, 0.9513, 0.4827], ["O", 0.0596, 0.1367, 0.7278], ["Al", 0.4355, 0.9399, 0.6468], ["O", 0.2802, 0.3075, 0.7874], ["Al", 0.2588, 0.8384, 0.5486], ["O", 0.4316, 0.9473, 0.5812], ["O", 0.3329, 0.1652, 0.7133], ["Al", 0.7174, 0.7144, 0.7356], ["O", 0.2275, 0.1651, 0.396], ["Al", 0.9275, 0.2633, 0.5776], ["O", 0.0206, 0.182, 0.5599], ["O", 0.5355, 0.8731, 0.6748], ["O", 0.5618, 0.113, 0.6628], ["Al", 0.6382, 0.5635, 0.4734], ["O", 0.548, 0.2132, 0.7626], ["O", 0.0325, 0.9713, 0.4917], ["O", 0.9028, 0.3812, 0.5376], ["O", 0.1769, 0.6598, 0.573], ["O", 0.4062, 0.8649, 0.8557], ["Al", 0.3806, 0.224, 0.4291], ["Al", 0.2671, 0.8774, 0.8337], ["O", 0.5377, 0.6308, 0.5079], ["O", 0.8086, 0.9713, 0.6637], ["O", 0.3078, 0.843, 0.4002], ["O", 0.3709, 0.6008, 0.6357], ["Al", 0.0942, 0.2328, 0.7868], ["O", 0.7643, 0.9053, 0.8759], ["Al", 0.1529, 0.0636, 0.6971], ["O", 0.0416, 0.5777, 0.3958], ["Al", 0.8798, 0.2946, 0.7656], ["O", 0.7974, 0.7326, 0.4871], ["Al", 0.182, 0.0597, 0.8618], ["O", 0.5873, 0.2511, 0.5664], ["Al", 0.8749, 0.0461, 0.7246], ["O", 0.8049, 0.1595, 0.7132], ["O", 0.0107, 0.3339, 0.3468], ["O", 0.7407, 0.6923, 0.6683], ["O", 0.5236, 0.6284, 0.7369], ["O", 0.3927, 0.6042, 0.4188], ["O", 0.0823, 0.7322, 0.4846], ["O", 0.1684, 0.4317, 0.24], ["O", 0.1411, 0.8982, 0.5606], ["O", 0.7235, 0.2675, 0.3291], ["O", 0.6124, 0.0241, 0.4024], ["O", 0.4637, 0.9705, 0.3126], ["Al", 0.6659, 0.5112, 0.6441], ["Ta", 0.1019, 0.2245, 0.3758], ["Al", 0.3942, 0.5786, 0.3528], ["O", 0.344, 0.5773, 0.8161], ["Al", 0.5835, 0.122, 0.353], ["Al", 0.7782, 0.8316, 0.624], ["Ta", 0.3034, 0.4873, 0.474], ["O", 0.5297, 0.4099, 0.8001], ["O", 0.9411, 0.6498, 0.2177], ["O", 0.1433, 0.8832, 0.8791], ["Al", 0.4331, 0.6906, 0.6941], ["O", 0.8022, 0.363, 0.8108], ["Al", 0.1459, 0.4688, 0.3018], ["O", 0.546, 0.4853, 0.5971], ["Al", 0.7624, 0.4275, 0.5536], ["Al", 0.4713, 0.2905, 0.5285], ["O", 0.4129, 0.3707, 0.4699], ["Al", 0.1726, 0.6952, 0.4374], ["Al", 0.2095, 0.5764, 0.7823], ["O", 0.2946, 0.049, 0.8142], ["O", 0.0279, 0.6401, 0.6749], ["O", 0.2966, 0.2061, 0.5551], ["Ta", 0.4588, 0.0068, 0.449], ["Al", 0.5967, 0.1003, 0.5598], ["O", 0.8385, 0.8332, 0.3936], ["Al", 0.711, 0.8071, 0.5245], ["O", 0.1095, 0.0526, 0.6341], ["O", 0.0485, 0.0749, 0.8329], ["O", 0.6018, 0.3988, 0.6969], ["O", 0.9031, 0.608, 0.5466], ["Al", 0.508, 0.2126, 0.6971], ["O", 0.6469, 0.5422, 0.4088], ["O", 0.7821, 0.4527, 0.6227], ["O", 0.4082, 0.1338, 0.482], ["Ta", 0.974, 0.6693, 0.289], ["Ta", 0.8899, 0.4049, 0.3676], ["O", 0.7789, 0.6152, 0.7666], ["O", 0.2957, 0.4896, 0.5519], ["Al", 0.7698, 0.1052, 0.4448], ["Al", 0.0367, 0.5714, 0.5231], ["H", 0.2196, 0.383, 0.2352], ["H", 0.9859, 0.9965, 0.3134], ["H", 0.897, 0.6982, 0.2028], ["H", 0.4945, 0.9677, 0.2786], ["H", 0.2743, 0.2618, 0.9148], ["H", 0.6747, 0.8962, 0.8838], ["H", 0.1032, 0.8275, 0.9094], ["H", 0.4079, 0.7788, 0.8493]]}, "structure_after_r2scan": {"lattice_angstrom": [[10.97, 0.0, 0.0], [-5.485, 9.5, 0.0], [0.0, 0.0, 26.316]], "sites_fractional": [["W", 0.2149, 0.744, 0.0543], ["S", 0.8806, 0.4103, 0.9947], ["S", 0.8807, 0.4103, 0.1142], ["W", 0.3807, 0.0772, 0.0548], ["S", 0.0473, 0.7441, 0.9952], ["S", 0.0482, 0.7438, 0.1137], ["W", 0.2135, 0.2438, 0.0549], ["S", 0.8811, 0.9107, 0.995], ["S", 0.8798, 0.9104, 0.1145], ["W", 0.3804, 0.5776, 0.0545], ["S", 0.0475, 0.2438, 0.9949], ["S", 0.0469, 0.2442, 0.1143], ["W", 0.5475, 0.9108, 0.0543], ["S", 0.2141, 0.5772, 0.9947], ["S", 0.2139, 0.5774, 0.1143], ["W", 0.5471, 0.4102, 0.0546], ["S", 0.2125, 0.0756, 0.996], ["S", 0.2139, 0.0773, 0.1147], ["W", 0.714, 0.7441, 0.0544], ["S", 0.3803, 0.4106, 0.9952], ["S", 0.3805, 0.4109, 0.1143], ["W", 0.8807, 0.0773, 0.0545], ["S", 0.5473, 0.744, 0.9947], ["S", 0.5473, 0.7442, 0.114], ["W", 0.714, 0.244, 0.0544], ["S", 0.381, 0.9114, 0.9948], ["S", 0.381, 0.9103, 0.1142], ["W", 0.8804, 0.5765, 0.0545], ["S", 0.5468, 0.2435, 0.9949], ["S", 0.5477, 0.2441, 0.1143], ["W", 0.0467, 0.9105, 0.0551], ["S", 0.7137, 0.577, 0.9949], ["S", 0.7141, 0.5775, 0.114], ["W", 0.0473, 0.4108, 0.0545], ["S", 0.7143, 0.0774, 0.9947], ["S", 0.714, 0.0774, 0.114], ["Al", 0.4687, 0.5749, 0.5777], ["O", 0.636, 0.4137, 0.5065], ["Ta", 0.1339, 0.7544, 0.7194], ["Al", 0.9112, 0.4488, 0.6583], ["Al", 0.8531, 0.9734, 0.824], ["O", 0.839, 0.3911, 0.7196], ["O", 0.0676, 0.8782, 0.7278], ["O", 0.8147, 0.266, 0.4247], ["O", 0.2827, 0.6267, 0.3243], ["O", 0.2633, 0.6458, 0.7225], ["O", 0.8115, 0.5283, 0.3392], ["O", 0.1558, 0.7111, 0.7932], ["Al", 0.3799, 0.2074, 0.7813], ["O", 0.5552, 0.6282, 0.3294], ["O", 0.354, 0.8347, 0.4924], ["O", 0.0643, 0.3805, 0.7754], ["O", 0.8844, 0.1328, 0.7942], ["O", 0.0195, 0.3866, 0.6257], ["Al", 0.414, 0.4776, 0.7884], ["O", 0.1629, 0.5449, 0.4794], ["O", 0.8597, 0.7449, 0.296], ["Al", 0.2874, 0.7887, 0.3334], ["O", 0.7913, 0.8736, 0.7638], ["O", 0.6132, 0.7585, 0.5859], ["O", 0.6168, 0.0683, 0.4932], ["O", 0.0196, 0.077, 0.3208], ["Al", 0.8852, 0.9198, 0.4482], ["O", 0.8704, 0.8439, 0.5702], ["O", 0.2996, 0.2039, 0.8925], ["Ta", 0.1016, 0.0515, 0.563], ["Al", 0.9603, 0.7692, 0.5222], ["Al", 0.6879, 0.0404, 0.6617], ["Al", 0.1995, 0.5138, 0.6015], ["O", 0.9931, 0.4903, 0.2971], ["O", 0.4591, 0.1285, 0.3925], ["Ta", 0.6947, 0.4038, 0.7678], ["O", 0.1508, 0.3146, 0.4427], ["O", 0.275, 0.8827, 0.6789], ["O", 0.147, 0.784, 0.301], ["O", 0.917, 0.0848, 0.4174], ["O", 0.7375, 0.1107, 0.5968], ["O", 0.2477, 0.3799, 0.34], ["Ta", 0.7268, 0.6531, 0.3546], ["O", 0.7468, 0.9309, 0.4823], ["O", 0.0492, 0.1217, 0.7274], ["Al", 0.4215, 0.9232, 0.6461], ["O", 0.2703, 0.2949, 0.786], ["Al", 0.2442, 0.8168, 0.5454], ["O", 0.4179, 0.9303, 0.5805], ["O", 0.3229, 0.1515, 0.7129], ["Al", 0.7084, 0.7, 0.7357], ["O", 0.2137, 0.1397, 0.3967], ["Al", 0.9161, 0.243, 0.5775], ["O", 0.01, 0.163, 0.5596], ["O", 0.5226, 0.8565, 0.674], ["O", 0.5498, 0.0963, 0.6623], ["Al", 0.6311, 0.5469, 0.4729], ["O", 0.538, 0.1987, 0.7623], ["O", 0.0232, 0.9532, 0.4919], ["O", 0.8926, 0.3613, 0.5376], ["O", 0.1667, 0.6398, 0.5726], ["O", 0.3931, 0.8515, 0.8562], ["Al", 0.3688, 0.2004, 0.4288], ["Al", 0.2552, 0.866, 0.8342], ["O", 0.5297, 0.6113, 0.508], ["O", 0.7961, 0.9534, 0.6642], ["O", 0.2943, 0.821, 0.3999], ["O", 0.3603, 0.583, 0.6358], ["Al", 0.0843, 0.2195, 0.7862], ["O", 0.7527, 0.8942, 0.8756], ["Al", 0.1424, 0.0482, 0.6972], ["O", 0.0198, 0.5601, 0.3979], ["Al", 0.8695, 0.2795, 0.7649], ["O", 0.79, 0.7163, 0.4865], ["Al", 0.1784, 0.056, 0.8619], ["O", 0.5781, 0.2325, 0.5653], ["Al", 0.864, 0.0315, 0.7248], ["O", 0.793, 0.1437, 0.7126], ["O", 0.0036, 0.3177, 0.3497], ["O", 0.7318, 0.6758, 0.6685], ["O", 0.5143, 0.615, 0.7366], ["O", 0.3842, 0.5815, 0.4188], ["O", 0.0873, 0.7233, 0.4876], ["O", 0.1535, 0.407, 0.2414], ["O", 0.1306, 0.8803, 0.5619], ["O", 0.7128, 0.2468, 0.3286], ["O", 0.6013, 0.0019, 0.4015], ["O", 0.45, 0.9499, 0.3123], ["Al", 0.6568, 0.4954, 0.6439], ["Ta", 0.092, 0.2031, 0.3758], ["Al", 0.3835, 0.5557, 0.3528], ["O", 0.3341, 0.563, 0.8163], ["Al", 0.5725, 0.1007, 0.3524], ["Al", 0.7677, 0.8148, 0.6243], ["Ta", 0.293, 0.4654, 0.4738], ["O", 0.52, 0.3972, 0.7992], ["O", 0.9228, 0.6153, 0.2163], ["O", 0.1391, 0.8805, 0.8808], ["Al", 0.4222, 0.6753, 0.6938], ["O", 0.7914, 0.346, 0.8101], ["Al", 0.1334, 0.4469, 0.3031], ["O", 0.5359, 0.4684, 0.5976], ["Al", 0.7521, 0.4084, 0.5526], ["Al", 0.4614, 0.2706, 0.5275], ["O", 0.4001, 0.347, 0.4696], ["Al", 0.1593, 0.6743, 0.4367], ["Al", 0.1997, 0.5627, 0.7825], ["O", 0.2851, 0.0376, 0.8137], ["O", 0.0191, 0.6252, 0.6737], ["O", 0.2878, 0.1875, 0.555], ["Ta", 0.4496, 0.9847, 0.4487], ["Al", 0.585, 0.0802, 0.5591], ["O", 0.8281, 0.8131, 0.3929], ["Al", 0.7014, 0.7879, 0.5248], ["O", 0.0987, 0.0367, 0.6343], ["O", 0.0403, 0.0647, 0.8336], ["O", 0.594, 0.3831, 0.6965], ["O", 0.8933, 0.5881, 0.5434], ["Al", 0.4972, 0.1965, 0.6968], ["O", 0.6377, 0.5242, 0.4083], ["O", 0.7737, 0.4386, 0.6216], ["O", 0.3954, 0.1094, 0.4819], ["Ta", 0.9608, 0.646, 0.287], ["Ta", 0.8765, 0.3842, 0.3675], ["O", 0.7703, 0.6006, 0.7663], ["O", 0.2861, 0.4721, 0.5516], ["Al", 0.7591, 0.0845, 0.4443], ["Al", 0.0278, 0.5509, 0.5228], ["H", 0.2023, 0.3558, 0.2367], ["H", 0.9751, 0.9777, 0.3132], ["H", 0.865, 0.6482, 0.2008], ["H", 0.4617, 0.962, 0.276], ["H", 0.2848, 0.2717, 0.9101], ["H", 0.6596, 0.8791, 0.8807], ["H", 0.0994, 0.8271, 0.9117], ["H", 0.3957, 0.7662, 0.8494]]}, "definitions": "The barrier for holes is the channel's valence edge less the insulator's, and that for electrons is the insulator's conduction edge less the channel's. By our own rule, the glass's valence edge passes over one filled level for every 20 anions, which in oxides usually puts it 0.2 to 0.7 eV under the highest, and with nitrogen can put it further. Its conduction edge passes over up to as many empty levels that are spread over fewer than ten atoms.", "run_times": ["r²SCAN and HSE06 on the channel in our DFT code, 2 runs (3 to 12 atoms): 22 to 28 s each on 16 vCPUs (AMD EPYC, Intel Xeon).", "melt, quench and vibrations of the glass with PET-MAD, 6 runs (119 atoms): 1,177 to 2,408 s each on 4 vCPUs (AMD EPYC, Intel Xeon).", "r²SCAN relaxation of the glass in our DFT code, 6 runs (119 atoms): 113 to 443 s each on 16 vCPUs (AMD EPYC, Intel Xeon).", "levels of the glass in our DFT code, once with HSE06 and twice with dielectric-dependent PBE0, 6 runs (119 atoms): 193 to 352 s each on 16 vCPUs (AMD EPYC, Intel Xeon).", "melt and quench of the film with PET-MAD, 16 runs (136 atoms): 1,854 to 2,427 s each on 4 vCPUs (AMD EPYC).", "relaxation of the sheet on the film with PET-MAD and D3, 16 runs (172 atoms): 475 to 859 s each on 4 vCPUs (AMD EPYC).", "r²SCAN+rVV10 relaxation of the stack in our DFT code, 16 runs (172 atoms): 51 to 138 s each on 16 vCPUs (AMD EPYC, Intel Xeon)."]}